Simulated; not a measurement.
{"formula": "YBi(AsO4)2", "space_group": "I-4m2", "property": "orbital make-up of the electronic states", "method": {"name": "r²SCAN, with Löwdin's projections of the states", "program": "our DFT code", "known_error": "In our tests on 61 crystals, our DFT code and VASP agreed within 0.05 eV on a centre and 1 point on a share nine times in ten, but another choice of orbitals often changes a share by 10 to 60% of itself, and typically moves a centre by 0.1 eV, or by 0.3 for an early metal's d and 0.7 for a metal's p."}, "notes": ["Our DFT code projects the states on free atoms' orbitals, made orthogonal by Löwdin's method, and our own script averages over energy, so counts and shares are approximate.", "A shell's centre is the mean energy of the middle 80% of its filled states, over all its element's atoms, and its marks are the means around their 10% and 90% points. Its count includes its share of the bonds, so a formally empty shell has one too.", "What a shell has below the lowest energy that is counted, as in the 2s bands of N, O and F, is left out, so its count can be short.", "Energies are from the valence-band top, and states are counted down to −12 eV, or −17 for Bi 6s and As 4s. A shell may have gaps between its marks, so its centre is a mean and needn't be a level. Weight in a distant band can pull a mark far out, and the centre too.", "The shares of the highest filled and the lowest empty state are means over any states that are degenerate with them. Those within 0.3 eV can differ, since a flatter band nearby can outweigh that state.", "The rest of the states lies in shells that aren't named, such as most elements' outer s, or in no orbital, as between the atoms. Most metals' empty p shells aren't projected on, so their neighbours' counts and shares take in part of that weight.", "The d shell of Y is wide enough to take in part of the neighbours' states, so its weight in the filled states can be too high.", "These states are calculated without spin–orbit coupling, which would split Bi 6p.", "The remaining notes are on the crystal's structure and ground state.", "With spin–orbit coupling a gap in r²SCAN is usually too narrow, so it needn't be nearer the real one than the gap without."], "structure": {"cell": {"a": 7.176, "c": 6.371}, "sites": [["Y", "2a", 0, 0, 0], ["Bi", "2c", 0, 0.5, 0.25], ["As", "2b", 0, 0, 0.5], ["As", "2d", 0, 0.5, 0.75], ["O", "8i", 0.1764, 0, 0.676], ["O", "8i", 0.3171, 0, 0.0825]], "relaxed_in": "r²SCAN", "starting_structure": "a calculated one, made by putting other elements into a structure from the Materials Project or the Crystallography Open Database and relaxing it with the learned potential PET-OMat"}, "values": {"filled_shells": {"Y 4d": {"electrons_per_atom": 1.1, "centre_eV": -3.52, "lower_mark_eV": -6.6, "upper_mark_eV": -1.8}, "Bi 6s": {"electrons_per_atom": 1.9, "centre_eV": -7.57, "lower_mark_eV": -10.5, "upper_mark_eV": -0.5}, "Bi 6p": {"electrons_per_atom": 1.1, "centre_eV": -4.44, "lower_mark_eV": -7.3, "upper_mark_eV": -2.2}, "As 4s": {"electrons_per_atom": 0.5, "centre_eV": -8.77, "lower_mark_eV": -10.2, "upper_mark_eV": -7.3}, "As 4p": {"electrons_per_atom": 1.2, "centre_eV": -5.15, "lower_mark_eV": -6.0, "upper_mark_eV": -3.6}, "O 2p": {"electrons_per_atom": 5.0, "centre_eV": -2.85, "lower_mark_eV": -6.3, "upper_mark_eV": -1.2}}, "shares_within_0.3_eV_of_the_valence_band_top_percent": {"O 2p": 75, "Bi 6s": 21, "As 4p": 1, "the rest": 3}, "shares_within_0.3_eV_of_the_conduction_band_bottom_percent": {"Bi 6p": 37, "As 4s": 20, "O 2p": 19, "As 4p": 3, "Y 4d": 2, "the rest": 19}, "shares_of_the_highest_filled_state_percent": {"O 2p": 76, "Bi 6s": 21, "the rest": 3}, "shares_of_the_lowest_empty_state_percent": {"Bi 6p": 38, "As 4s": 19, "O 2p": 17, "As 4p": 3, "Y 4d": 2, "the rest": 20}}, "ground_state": {"method": "r²SCAN", "program": "our DFT code", "energy_above_hull_meV_per_atom": 13, "magnetic_order": "none"}, "notes_on_the_results": {"notes": ["The remaining notes are on the crystal's structure and ground state.", "Without spin–orbit coupling, a wide gap in r²SCAN of an oxide of Bi is typically within about 10% of the measured edge of absorption."]}, "run_times": {"this_property": ["Our DFT code, r²SCAN single point with density of states (12 atoms, 6×6×6 k-mesh, 12×12×12 k-mesh for the density of states): 23 s on 16 vCPUs (AMD EPYC)."]}}